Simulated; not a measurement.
{"formula": "K4Nb2S11", "space_group": "Pca2_1", "property": "a calculation that gave no result", "of": "a U for most anions' p and metals' d shells, and the gap", "method": {"name": "ACBN0, starting from the crystal as relaxed in r²SCAN+rVV10", "program": "Octopus 16.4", "in_general": "ACBN0 gives most anions' p shells and most metals' filled or filling d shells a U, from their Hartree–Fock energy, self-consistently in PBEsol without spin–orbit coupling. Its orbitals aren't orthogonalised, which can change gaps by 1 eV. A magnet starts from its ground state's order, and its orbitals' states aren't searched. On 67 crystals, four magnetic, our tests missed measured gaps by 0.5 eV on average, and by up to 2.4. Our own scripts read the gaps from them."}, "notes": ["Its times may leave out other runs that it had begun."], "structure": {"cell": {"a": 13.093, "b": 7.417, "c": 17.83}, "sites": [["K", "4a", 0.038, 0.2102, 0], ["K", "4a", 0.0853, 0.1824, 0.2973], ["K", "4a", 0.2121, 0.8024, 0.1504], ["K", "4a", 0.226, 0.6494, 0.8983], ["Nb", "4a", 0.0635, 0.259, 0.7453], ["Nb", "4a", 0.1211, 0.2046, 0.5562], ["S", "4a", 0.0192, 0.4737, 0.6432], ["S", "4a", 0.0221, 0.0237, 0.6498], ["S", "4a", 0.0478, 0.7609, 1.0016], ["S", "4a", 0.0608, 0.4025, 0.4502], ["S", "4a", 0.0836, 0.7463, 0.309], ["S", "4a", 0.1023, 0.5817, 0.7313], ["S", "4a", 0.1636, 0.0113, 0.8003], ["S", "4a", 0.184, 0.2559, 0.8538], ["S", "4a", 0.1904, 0.9745, 0.493], ["S", "4a", 0.2355, 0.415, 0.0725], ["S", "4a", 0.2473, 0.2347, 0.6604]], "relaxed_in": "r²SCAN+rVV10", "starting_structure": "a measured one from the Crystallography Open Database"}, "notes_on_the_results": {"notes": ["The calculation was stopped at our limit on time or memory, which doesn't show that ACBN0 fails here."]}, "run_times": {"this_calculation": ["Octopus, PBEsol ACBN0 self-consistent DFT+U ground state, unfinished (68 atoms, 2×2×2 k-mesh, 44×78×106 real-space grid): 35 min on 60 vCPUs (Intel Xeon)."]}}